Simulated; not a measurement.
{"material": "rutile TiO₂ with 2 Y for Ti and 1 O vacancy in 8 formula units, in the lowest arrangement found, as a (101) film clamped to the lattice of IrO₂", "wanted": "its permittivity, soft modes and gap, as a capacitor's dielectric", "series": ["rutile TiO₂ with 2 M for Ti and 1 O vacancy in 8 formula units, in the lowest arrangement found, as a (101) film clamped to the lattice of IrO₂: M changes", "rutile TiO₂ with 2 Y for Ti and 1 O vacancy in 8 formula units, in the lowest arrangement found, as a (hkl) film clamped to the lattice of IrO₂: the film's plane changes", "rutile TiO₂ with 2 Y for Ti and 1 O vacancy in 8 formula units, in the lowest arrangement found, as a (101) film clamped to the lattice of an electrode: the electrode changes"], "method": "Plane-wave PAW DFT in VASP 6.6.1 (a patched build, r10), at 0 K and without spin, in a neutral periodic cell, Ti₆Y₂O₁₅. It has a cutoff of 600 eV, mostly the GW potentials, a correction for Pulay stress, and 16 k-points, moved a quarter of a step off Γ. The learned potential PET-MAD relaxed all 16 distinct arrangements of the added and missing atoms, and the film keeps the stress-free cell's. It then searched for distortions from 33 shaken starts, and PBEsol relaxed its lowest 2 minima and went on from the lowest. The arrangements had two searches, of which the second and longer favoured symmetric ones, and replaced the first only if PBEsol put it 3 meV per formula unit lower. As the cell repeats, its added Y atoms form endless sheets of sites under 4.7 Å apart. Each functional relaxed the atoms and the lattice itself, and went on downhill wherever a vibration at Γ was unstable, alone or with a strain, whose stiffness was taken from the learned potential. So only distortions with this cell's period were tried. The film is a bulk cell with no surfaces, which can stretch and shear out of its plane. Its strain is counted from the stress-free cell's lattice in the same functional, with the shear that its dopants' order gives it, and is positive in tension. The electrode gives only its lattice, which is relaxed in that functional without spin. The misfit is between the two crystals' lattices, each averaged to its ideal phase's symmetry. Force constants are by central differences: along all 66 directions in PBEsol, and along the soft and polar ones (10 in r²SCAN+rVV10 and 10 in the LDA) in the others, with PBEsol's between the rest. Optical permittivities and Born charges are by perturbation theory, which VASP doesn't have for meta-GGAs. So each permittivity that is labelled r²SCAN+rVV10 has that functional's structure and forces, but PBEsol's optical part and Born charges on that structure. For fields of 1 MV/cm, the atoms are relaxed at fixed strain under the field's forces on their zero-field Born charges, with the symmetry that the field leaves. Gaps are on a finer mesh through Γ. A hybrid's is for the r²SCAN+rVV10 structure, as PBEsol's gap there plus the hybrid's change from it on a coarse mesh. The dielectric-dependent hybrid is PBE0 with its share of exact exchange set to 1 over PBEsol's mean optical permittivity there.", "definitions": "Permittivities are relative and at fixed strain, for one domain with classical ions at 0 K, and have no part from moving walls, hopping defects or carriers. a, b and c are the conventional axes of the ideal rutile structure, as this cell deforms them. Where it shears them, values along a, b and c are along the three perpendicular directions that lie nearest to them. A mean is a third of the trace. A numerical range is for every force constant being 0.1 eV/Å² stiffer or softer, and a permittivity is given as over a value where a direction that carries a dipole is too flat to resolve. The permittivity between two fields is the change in electric displacement over the change in field, each applied to the relaxed cell. An axis's soft mode is the lowest transverse vibration that gives at least a tenth of the ions' permittivity along it, or else the one that gives most. Where several give about a tenth, a slight change in the forces can change which that is. Even with no strain, a film's plane can split equal vibrations, and so their share. A negative frequency is an imaginary one. A polar distortion is one that allows a polarisation which the ions on their ideal sites wouldn't, and may be only a dopant's off-centring. Shifts are from the nearest ideal sites, less the anions' mean shift. Their polarisation has no part from the electrons, and includes that of the atoms that move around a dopant or vacancy, which isn't ferroelectricity. Space groups hold within 0.012 Å, and coordinations are Hoppe's effective ones. A cell's framework is the bonds of the cations on Ti's sites, up to 1.3 times each one's mean length. The cell counts as its phase while it keeps most of the ideal framework's bonds, gains few others, and keeps roughly its shape, so it may be tilted, distorted, or rebuilt around a dopant.", "known_errors": ["Against measurements, where the first method is judged by marks that were set beforehand. In these checks alone, a cell with any polar distortion counts as having a 1/ε of 0, since none of the measured crystals is ferroelectric.", "1/ε of rutile, anatase, SnO₂ and GeO₂ at room temperature, in r²SCAN+rVV10, PBEsol and the LDA: 7 values are off by a mean 27%, 31% and 21%, or with signs −23%, −31% and −19% (mark 20%). That misses.", "1/ε of rutile, titanates and BaZrO₃ under 50 K, in r²SCAN+rVV10, PBEsol and the LDA: 6 values are off by a mean 32%, 49% and 31%, or with signs −27%, −49% and −2.7% (mark 20%). That misses.", "1/ε between undoped oxides or their axes, in r²SCAN+rVV10, PBEsol and the LDA: 20 changes are off by 23%, 24% and 26% of their mean size (mark 50%); the sign is right in 20, 20 and 20 of 20 (mark 80%). That passes. Scored again afterwards, with each polar cell's own permittivity: 20 changes are off by 24%, 26% and 26% of their mean size; the sign is right in 20, 19 and 20 of 20.", "1/ε with doping or alloying, in rutile, perovskites and MgO, where Al in rutile has only a sign, in r²SCAN+rVV10, PBEsol and the LDA: 7 changes are off by 132%, 122% and 136% of their mean size (mark 50%); the sign is right in 8, 5 and 7 of 10 (mark 80%). That misses. Scored again afterwards, with each polar cell's own permittivity: 7 changes are off by 62%, 72% and 63% of their mean size; the sign is right in 8, 6 and 7 of 10.", "Anatase's soft mode under strain, with no measurement on strained rutile, in r²SCAN+rVV10, PBEsol and the LDA: 3 changes are off by 113%, 121% and 62% of their mean size (mark 50%); the sign is right in 3, 3 and 3 of 3 (mark 100%). That misses.", "SrTiO₃'s permittivity between ±1 MV/cm at room temperature, from a fit that is probably extrapolated, and which of two directions in rutile a field lowers more, in r²SCAN+rVV10, PBEsol and the LDA: 1 value is off by 39%, 54% and 17%, or with signs 39%, 54% and 17% (mark 30%); the sign is right in 1, 1 and 1 of 1 (mark 100%). That misses.", "Undoped oxides' soft modes at room temperature, in r²SCAN+rVV10, PBEsol and the LDA: 11 values are off by a mean 17%, 27% and 15%, or with signs −14%, −27% and −9% (mark 15%). That misses.", "Lattice constants from rutile to RuO₂, IrO₂ and SnO₂, in r²SCAN+rVV10, PBEsol and the LDA: 6 changes are off by 10%, 17% and 16% of their mean size (mark 20%); the sign is right in 6, 6 and 6 of 6 (mark 100%). That passes.", "Undoped oxides' lattice constants at room temperature, in r²SCAN+rVV10, PBEsol and the LDA: 12 values are off by a mean 0.2%, 0.3% and 1.2%, or with signs −0.2%, −0.3% and −1.2% (mark 0.5%). That passes.", "Undoped oxides' optical permittivity, which for the first method is PBEsol's on its structure, in r²SCAN+rVV10, PBEsol and the LDA: 7 values are off by a mean 15%, 16% and 15%, or with signs 15%, 16% and 15% (mark 10%). That misses.", "Undoped oxides' gaps, mostly optical ones, in HSE06, the dielectric-dependent hybrid, r²SCAN+rVV10, PBEsol and the LDA: 18 values are off by a mean 8%, 6%, 29%, 42% and 40%, or with signs −2.6%, 3.0%, −29%, −42% and −40% (mark 10%); 11 changes are off by 38%, 20%, 38%, 48% and 43% of their mean size (mark 50%); the sign is right in 10, 11, 10, 9 and 10 of 11 (mark 80%). That passes.", "Undoped rutile TiO₂ is much too soft here. Its permittivity in r²SCAN+rVV10 is about 270 along a and 440 along c, against a measured 90 and 167 at room temperature, and 115 and 251 at 4 K (Samara and Peercy). So it probably turns polar too readily with strain or dopants. In PBEsol even the stress-free crystal distorts, by its vibration at (½, ½, ¼), which the real one doesn't.", "A ferroelectric cell's permittivity is that of one frozen domain. So a dopant or strain that makes it more polar can lower it here, and yet raise it at room temperature, by bringing the Curie point nearer. No such permittivity has a check against measurements.", "A finer k-mesh moved a soft mode's force constant by up to 0.1 eV/Å² in rutile, anatase and SrTiO₃, which is about 3% of a permittivity of 100, and 30% of one of 1,000. Equivalent axes can differ by as much. Four cases were repeated whole on finer meshes, which moved their gaps by under 1%.", "In the first 63 repeats in Quantum ESPRESSO, with other potentials, PBEsol's 1/ε differed by a median 3%. Soft crystals differed more: KTaO₃'s permittivity was about 330 here and 2,500 there, and BaO's 109 and 75.", "A doped cell is one arrangement, and not an average over them. So the arrangement, and the cell's shape, can decide the sign of a change, and of a trend with the share.", "The learned potential slightly favours polar forms. Of the first 135 cells that were searched again from another seed, two ended lower, by 1 and 4 meV per formula unit. "], "doubts": ["Some of these results are doubtful; see the notes after them."], "static_permittivity_normal_to_the_film": {"r²SCAN+rVV10": 45.6, "PBEsol": 50.9, "LDA": 44.0}, "static_permittivity_along_a_b_c": {"r²SCAN+rVV10": [30.9, 30.7, 57.3], "PBEsol": [31.3, 33.6, 63.8], "LDA": [30.5, 29.3, 52.9]}, "mean_static_permittivity": {"r²SCAN+rVV10": 39.6, "PBEsol": 42.9, "LDA": 37.6}, "principal_static_permittivities": {"r²SCAN+rVV10": [20.1, 34.6, 64.3], "PBEsol": [20.5, 35.4, 72.9], "LDA": [21.7, 33.3, 57.6]}, "optical_permittivity_along_a_b_c": {"PBEsol on the r²SCAN+rVV10 structure": [5.7, 5.61, 6.04], "PBEsol": [5.67, 5.59, 6.02], "LDA": [5.79, 5.73, 6.13]}, "normal to the film": {"static_permittivity's_numerical_range": {"r²SCAN+rVV10": [44.0, 47.6], "PBEsol": [48.4, 54.0], "LDA": [42.7, 45.6]}, "permittivity_between_fields_of_±1_MV_per_cm": {"r²SCAN+rVV10": 45.7, "PBEsol": 50.5, "LDA": 44.2}, "polarisation_gained_in_each_field_uC_per_cm2": {"r²SCAN+rVV10": [3.9, 4.01], "PBEsol": [4.3, 4.45], "LDA": [3.81, 3.84]}, "energy_stored_in_each_field_J_per_cm3": {"r²SCAN+rVV10": [1.94, 2.0], "PBEsol": [2.12, 2.23], "LDA": [1.91, 1.92]}}, "soft_mode_along_a_b_c_per_cm": {"r²SCAN+rVV10": [88, 88, 88], "PBEsol": [248, 78, 78], "LDA": [92, 92, 92]}, "its_share_of_the_ions'_permittivity": {"r²SCAN+rVV10": [0.14, 0.18, 0.42], "PBEsol": [0.1, 0.28, 0.47], "LDA": [0.1, 0.08, 0.3]}, "the_cell's_lowest_and_highest_optical_vibration_per_cm": {"PBEsol": [78, 844]}, "gap_eV": {"r²SCAN+rVV10": 3.02, "PBEsol": 2.64, "LDA": 2.61, "HSE06": 4.24, "dielectric-dependent hybrid": 4.25}, "dielectric-dependent_hybrid's_share_of_exact_exchange": 0.173, "space_group": {"r²SCAN+rVV10": "P1, whose arrangement is itself polar", "PBEsol": "P1, whose arrangement is itself polar", "LDA": "P1, whose arrangement is itself polar"}, "a_b_c_A": {"r²SCAN+rVV10": [4.662, 4.482, 3.218], "PBEsol": [4.663, 4.481, 3.211], "LDA": [4.616, 4.447, 3.179]}, "angles_deg": {"r²SCAN+rVV10": [88.2, 86.2, 82.9], "PBEsol": [88.1, 86.2, 82.6], "LDA": [88.2, 86.6, 83.1]}, "volume_per_formula_unit_A3": {"r²SCAN+rVV10": 33.28, "PBEsol": 33.19, "LDA": 32.33}, "mean_polar_shift_of_Ti_along_a_b_c_A": {"r²SCAN+rVV10": [0.077, 0.137, 0.048], "PBEsol": [0.083, 0.138, 0.049], "LDA": [0.078, 0.134, 0.034]}, "polarisation_of_the_ions'_shifts_by_formal_charges_uC_per_cm2": {"r²SCAN+rVV10": 30.1, "PBEsol": 30.5, "LDA": 30.9}, "as_a_film": {"normal_along_a_b_c": [0.56, -0.05, 0.83], "electrode's_a_c_A": {"r²SCAN+rVV10": [4.474, 3.161], "PBEsol": [4.472, 3.154], "LDA": [4.44, 3.14]}, "strain_of_a_c_that_sets_the_plane_percent": {"r²SCAN+rVV10": [-5.57, 0.77], "PBEsol": [-5.8, 1.1], "LDA": [-5.45, 1.28]}, "mean_stress_in_the_plane_GPa": {"r²SCAN+rVV10": -3.0, "PBEsol": -3.0, "LDA": -1.7}, "energy_over_the_stress-free_cell_meV_per_formula_unit": {"r²SCAN+rVV10": 83.1, "PBEsol": 91.5, "LDA": 67.9}}, "what_explains_them_in_r²SCAN+rVV10": {"by_element": {"Ti": {"mean_bond_A": 1.898, "shortest_bond_A": 1.761, "coordination": 4.9, "largest_shift_A": 0.84, "mean_PBEsol_born_charge_along_a_b_c_e": [5.24, 5.17, 5.86]}, "Y": {"mean_bond_A": 2.292, "shortest_bond_A": 2.153, "coordination": 6.7, "largest_shift_A": 0.52, "mean_PBEsol_born_charge_along_a_b_c_e": [4.06, 4.09, 4.12]}, "O": {"largest_shift_A": 0.79, "mean_PBEsol_born_charge_along_a_b_c_e": [-2.64, -2.61, -2.89]}}, "framework's_bonds": {"ideal": 45, "lost": 1, "new": 3}, "cations_on_the_sites_beside_each_anion_vacancy": ["Ti Ti Ti"], "valence_edge": {"over_the_mean_potential_at_the_oxygen_cores_eV": 122.33, "elements'_shares": {"O": 0.93}}, "conduction_edge": {"over_the_mean_potential_at_the_oxygen_cores_eV": 125.35, "elements'_shares": {"Ti": 0.89, "O": 0.08}}}, "changes": {"from": "rutile TiO₂ with 2 Y for Ti and 1 O vacancy in 8 formula units, in the lowest arrangement found, stress-free", "1000 over the mean static permittivity": {"r²SCAN+rVV10": -3.9, "PBEsol": -5.0, "LDA": -4.2, "methods_agree_on_the_sign": "yes"}, "the gap, in eV": {"r²SCAN+rVV10": 0.06, "PBEsol": 0.07, "LDA": 0.07, "HSE06": 0.06, "dielectric-dependent hybrid": -0.01, "methods_agree_on_the_sign": "too close to tell"}}, "r²SCAN+rVV10_structure": {"cell_A": [[4.889, 4.808, 0.046], [4.411, -4.143, 0.046], [-4.997, -0.519, -6.47]], "fractional_positions": {"Ti": "0.3232 0.8862 0.7820; 0.1821 0.5614 0.1837; 0.8946 0.3636 0.7183; 0.2950 0.2513 0.5073; 0.6063 0.1410 0.2613; 0.7739 0.7742 0.5121", "Y": "0.9505 0.9495 0.0106; 0.5642 0.4649 0.0097", "O": "0.3660 0.1288 0.7057; 0.4103 0.5842 0.7405; 0.0422 0.7503 0.5357; 0.1383 0.3400 0.2753; 0.2024 0.8939 0.3005; 0.1980 0.4775 0.9424; 0.8375 0.0730 0.7372; 0.8088 0.6531 0.7012; 0.5499 0.2413 0.4970; 0.9277 0.2606 0.4882; 0.5302 0.4805 0.2876; 0.2809 0.9948 0.0021; 0.6580 0.0970 0.0411; 0.6424 0.8427 0.2633; 0.8726 0.5403 0.9972"}}, "notes_on_the_results": {"doubts": ["The rutile cell is partly rebuilt, since its framework has 3 bonds that the ideal phase lacks.", "Since the film keeps the shear of its dopants' order, lengths in its plane differ by up to 4.5% in r²SCAN+rVV10 from those of an unsheared film on that electrode, whose permittivity could differ by tens of percent.", "In r²SCAN+rVV10, PBEsol and the LDA the cell is polar, so its permittivity may be a frozen ferroelectric's, and far from that at room temperature."]}, "run_times": ["a search with the learned potential PET-MAD, 3 runs (12 to 23 atoms): 35 to 112 s each on 16 vCPUs (AMD EPYC, Intel Xeon).", "a search with the learned potential PET-MAD (23 atoms): 186 s on 32 vCPUs (AMD EPYC).", "PBEsol relaxation in VASP, 6 runs (12 to 23 atoms): 243 to 1,177 s each on 16 vCPUs (AMD EPYC).", "PBEsol forces on displaced atoms in VASP, 14 runs (23 atoms): 765 to 1,573 s each on 16 vCPUs (AMD EPYC, Intel Xeon).", "r²SCAN+rVV10 relaxation in VASP, 3 runs (12 to 23 atoms): 990 to 1,190 s each on 16 vCPUs (AMD EPYC, Intel Xeon).", "PBEsol permittivity and Born charges by perturbation theory in VASP, 3 runs (23 atoms): 914 to 1,558 s each on 16 vCPUs (AMD EPYC, Intel Xeon).", "r²SCAN+rVV10 forces on displaced atoms in VASP, 10 runs (23 atoms): 465 to 1,159 s each on 16 vCPUs (AMD EPYC, Intel Xeon).", "r²SCAN+rVV10 relaxation under constant forces in VASP, 2 runs (23 atoms): 1,319 to 1,464 s each on 16 vCPUs (AMD EPYC, Intel Xeon).", "r²SCAN+rVV10 levels on a fine mesh in VASP (23 atoms): 442 s on 16 vCPUs (Intel Xeon).", "PBEsol relaxation under constant forces in VASP, 2 runs (23 atoms): 301 to 332 s each on 16 vCPUs (AMD EPYC, Intel Xeon).", "PBEsol levels on a fine mesh in VASP, 3 runs (23 atoms): 219 to 405 s each on 16 vCPUs (AMD EPYC).", "LDA relaxation in VASP, 3 runs (12 to 23 atoms): 249 to 499 s each on 16 vCPUs (AMD EPYC).", "LDA forces on displaced atoms in VASP, 3 runs (23 atoms): 792 to 1,084 s each on 16 vCPUs (AMD EPYC).", "LDA permittivity and Born charges by perturbation theory in VASP (23 atoms): 1,304 s on 16 vCPUs (AMD EPYC).", "LDA relaxation under constant forces in VASP, 2 runs (23 atoms): 318 to 347 s each on 16 vCPUs (AMD EPYC).", "LDA levels on a fine mesh in VASP (23 atoms): 181 s on 16 vCPUs (Intel Xeon).", "HSE06 single point in VASP, 2 runs (23 atoms): 691 to 970 s each on 32 vCPUs (AMD EPYC).", "dielectric-dependent hybrid single point in VASP (23 atoms): 704 s on 32 vCPUs (AMD EPYC)."]}